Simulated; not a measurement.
{"formula": "TaNbWMn", "space_group": "P4mm", "property": "relaxed structure and formation energy", "method": {"name": "r²SCAN", "program": "dft", "known_error": "On alloys and other crystals with few anions or none in our tests, it missed measured formation enthalpies by 0.05 eV per atom and volumes by 1.5% on average. Its competing phases and elements may have used any of our builds. Put on one zero, their energies agreed within 0.13 meV per atom in nine of ten, but about one magnetic run in fifty ended in another state."}, "notes": ["A learned potential took the relaxation's first steps, and DFT finished it. No distortion of lower symmetry was looked for, except any that an order of spins or orbitals brings, so the crystal may be unstable against one.", "The values with spin–orbit coupling rest on a further run, with no atom moved. All the others leave it out.", "The hull is built from a list of measured and predicted phases of these elements, in the same method. Most of those were relaxed by a learned potential and then loosely by DFT, which in a few left the potential's cell as it was.", "In our tests the cohesive energies of 22 transition metals missed by 0.4 eV per atom on average, and a compound carries its elements' errors in proportion.", "The states at the Fermi level are averaged over about 0.1 eV.", "Our list of phases has no other structure of this formula, so none was compared."], "structure": {"cell": {"a": 3.146, "c": 6.307}, "sites": [["Ta", "1a", 0, 0, 0], ["Nb", "1a", 0, 0, 0.479], ["W", "1b", 0.5, 0.5, 0.739], ["Mn", "1b", 0.5, 0.5, 0.2388]], "relaxed_in": "r²SCAN", "before_relaxation": {"source": "a calculated one from the Alexandria database", "space_group": "P4mm", "cell": {"a": 3.164, "c": 6.34}, "sites": [["Ta", "1a", 0, 0, 0], ["Nb", "1a", 0, 0, 0.4802], ["W", "1b", 0.5, 0.5, 0.7398], ["Mn", "1b", 0.5, 0.5, 0.239]]}}, "values": {"formation_energy_eV_per_atom": -0.004, "energy_above_hull_meV_per_atom": 91, "cohesive_energy_eV_per_atom": 6.4, "band_gap_eV": 0.0, "states_at_fermi_level_per_eV_per_atom": 0.6, "unenhanced_sommerfeld_coefficient_mJ_per_K2_per_mol_of_atoms": 1.41, "density_g_per_cm3": 13.64, "volume_Å3_per_atom": 15.6, "magnetic_order": "none", "formation_energy_with_spin_orbit_eV_per_atom": -0.004, "band_gap_with_spin_orbit_eV": 0.0, "states_at_fermi_level_with_spin_orbit_per_eV_per_atom": 0.56, "dimensions_of_bonding": 3, "is_polar": true, "nearest_neighbours_Å": {"Nb–Mn": 2.69, "Ta–Mn": 2.69, "Nb–W": 2.76}, "neighbours": {"Ta": "4 Mn at 2.69 Å, 4 W at 2.77 Å, 2 Nb at 3.02 and 3.29 Å and 4 Ta at 3.15 Å", "Nb": "4 Mn at 2.69 Å, 4 W at 2.76 Å, 2 Ta at 3.02 and 3.29 Å and 4 Nb at 3.15 Å", "W": "4 Nb at 2.76 Å, 4 Ta at 2.77 Å, 4 W at 3.15 Å and 2 Mn at 3.15 Å", "Mn": "4 Ta at 2.69 Å, 4 Nb at 2.69 Å, 4 Mn at 3.15 Å and 2 W at 3.15 Å"}, "lowest_mixture_of_other_formulas": [{"formula": "TaMn", "space_group": "Pm-3m", "share_of_atoms": 0.5, "formation_energy_eV_per_atom": -0.131, "structure_is_by_analogy": true}, {"formula": "NbW", "space_group": "Fd-3m", "share_of_atoms": 0.5, "formation_energy_eV_per_atom": -0.058, "structure_is_from": "OQMD"}], "energy_above_that_mixture_meV_per_atom": 91}, "notes_on_the_results": {"notes": ["The formation energy is relative to bcc Ta, bcc Nb, bcc W and antiferromagnetic δ-Mn (lower in r²SCAN than its usual form).", "This is the lowest state found from 12 collinear starts. With the two compared states relaxed and with the full k-points, the best magnetic state is antiferromagnetic, with moments of up to 2.5 μB, and lies 18.4 meV per Mn higher."]}, "run_times": {"relaxation_and_ground_state": ["The learned potential PET-OMat, first guess at the structure, which DFT may not use (4 atoms): 6 s on 4 vCPUs (AMD EPYC).", "r²SCAN single point, 14 runs: from 6 s (4 atoms, 486 k-points, light settings) to 37 s (8 atoms, 676 k-points, spin-polarised) on 4 vCPUs, summing to 4.3 min.", "r²SCAN single point (16 atoms, 128 k-points, spin-polarised, light settings): 22 s on 16 vCPUs (AMD EPYC).", "r²SCAN relaxation, 3 runs (4 atoms): from 11 s (576 k-points, 4 steps) to 41 s (512 k-points, spin-polarised, 9 steps) on 4 vCPUs (AMD EPYC), summing to 90 s.", "r²SCAN relaxation, 2 runs: 11 s (4 atoms, 3,388 k-points, 6 steps) and 16 s (8 atoms, 256 k-points, spin-polarised, 7 steps) on 16 vCPUs (AMD EPYC).", "r²SCAN single point, 4 runs (spin-polarised, light settings): from 18 s (4 atoms, 486 k-points) to 2.3 min (8 atoms, 243 k-points) on 4 vCPUs, summing to 3.3 min.", "r²SCAN single point with band energies (4 atoms, 810 k-points, bands at 306 k-points): 14 s on 4 vCPUs (AMD EPYC).", "r²SCAN single point with density of states (4 atoms, 2,250 k-points): 20 s on 4 vCPUs (AMD EPYC).", "r²SCAN+SOC single point with density of states (4 atoms, 2,250 k-points): 17 s on 16 vCPUs (AMD EPYC).", "Together these used 57 vCPU-minutes."]}}